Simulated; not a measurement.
{"formula": "RbInS2", "space_group": "C2/c", "property": "the gap and the moments in a hybrid functional", "method": {"name": "a hybrid functional, starting from the crystal as relaxed in r²SCAN+rVV10", "program": "dft", "settings": {"hybrid": "PBE0"}, "run_in": "PBE0", "as_run": ["The DFT code calculated the crystal as relaxed in r²SCAN+rVV10, with no atom moved, in PBE0, which has 25% exact exchange at every range, with the rest of exchange and correlation from PBE."], "in_general": "Bands and any moments are made self-consistent in the hybrid from the ground state's magnetic order, with atoms held and without spin–orbit coupling. The less a crystal screens, the more exact exchange it needs. In our tests against 125 nonmagnetic solids' measured gaps, HSE06 was mostly nearer where PBE0 gave under 5 eV, which averaged 0.5 too wide. PBE0 was nearer above. Beyond 6.5 eV both fell short. The DFT code gives the levels and the moments, and our own scripts find the band edges among them."}, "notes": ["The DFT code calculated the crystal as relaxed in r²SCAN+rVV10, with no atom moved, in PBE0, which has 25% exact exchange at every range, with the rest of exchange and correlation from PBE."], "structure": {"cell": {"a": 11.079, "b": 11.079, "c": 15.595, "beta": 100.26}, "sites": [["Rb", "8f", 0.035, 0.1876, 0.3874], ["Rb", "8f", 0.2156, 0.4384, 0.1133], ["In", "8f", 0.1017, 0.1882, 0.6594], ["In", "8f", 0.1469, 0.4367, 0.8408], ["S", "4e", 0, 0.428, 0.25], ["S", "4e", 0, 0.9471, 0.25], ["S", "8f", 0.0467, 0.3129, 0.9391], ["S", "8f", 0.2031, 0.0627, 0.5623], ["S", "8f", 0.2404, 0.1878, 0.2495]], "relaxed_in": "r²SCAN+rVV10", "starting_structure": "a measured one from the Crystallography Open Database"}, "values": {"band_gap_by_PBE0_in_eV": 3.96}, "notes_on_the_results": {"notes": ["Band gap (PBE0): 3.96 eV, direct, at Γ. r²SCAN+rVV10's own gap is 2.69 eV, and direct."]}, "run_times": {"this_calculation": ["PBE0 single point with band energies (32 atoms, 9 k-points, bands at 6 k-points): 46 s on 32 vCPUs (AMD EPYC)."]}}